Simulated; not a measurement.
{"material": "Ni₂Ge on β-Ga₂O₃(001)", "family": "contacts to zinc oxide and gallium oxide", "design": {"semiconductor": "beta-Ga2O3", "face": "(001)", "contact": "Ni2Ge"}, "name": "Ni₂Ge on β-Ga₂O₃(001)", "semiconductor": "beta-Ga2O3", "semiconductor_face": "(001)", "contact": "Ni2Ge", "contact_structure": "Co₂Si type", "contact_space_group": "Pnma", "spin": "none, so any magnetic order is left out", "terminating_element": null, "segregated_element": null, "method": "Periodic cells of alternating semiconductor and contact, each with two interfaces and its own orientation of the contact, which takes the strain. The learned potential PET-MAD chose each cell's endings and arrangement. The DFT code then relaxed all but the semiconductor's middle in r²SCAN (PAW, 480 eV). A barrier joins r²SCAN's Fermi level to the bulk's HSE06 band edges through the electrostatic potential in that middle. It and the interface energy are means of the cell's two interfaces. The interface energy is against the bulk semiconductor and the strained contact, whose strain energy is the learned potential's, at the chemical potentials given, which are in the middle of any range that is left free, and against the pure element for any added atoms. That with no reservoir has each cell at the potentials that favour it least, of those that the two crystals allow. A relaxation has settled once its forces are under 0.12 eV/Å and the next step promises under 0.03 eV, or once they are under 0.35 eV/Å and two steps have gained under 0.03 eV.", "check_against_measurements": {"summary": "This method failed its comparison with measurements on such contacts. Against published electron barriers of 28 contacts on ZnO and β-Ga₂O₃, it was 0.57 eV off (root mean square), and 0.28 eV too low on average. The difference between two contacts was 0.75 eV off, which is worse than the 0.25 eV of predicting none, as it makes barriers vary with the metal far more than measured ones do. Compounds and interface energies are unchecked. That comparison came before the search was made to favour stoichiometric faces, and a rerun of most of its cases was still worse than predicting none. The calculated gaps of ZnO and β-Ga₂O₃ are only 2.50 and 4.19 eV, against a measured 3.35 (as quoted in Allen's thesis, University of Canterbury, 2008) and 4.88 (as quoted by Mock et al., Physical Review B 96, 245205, 2017), so hole barriers are probably too low. So these values are this method's, and aren't known to be a real contact's.", "properties": {}}, "notes": ["every interface is clean and at 0 K; the search lets the outer 3 to 4 Å of each crystal mix, which for a reactive metal can take up most or all of the contact, as that may be only 11 Å thick", "the search is short and can miss the lowest arrangement, and the barriers have no image lowering or band bending", "the k-mesh is shifted to leave out the zone's centre, so states at a band's very edge aren't sampled; a negative barrier means that the Fermi level lies in the band, and its size is rough", "in choosing the cells, any more or less O than a stoichiometric face has was priced at whichever end of the semiconductor's range of chemical potentials favours it least"], "caution": "Some of these results are doubtful; see the notes after them.", "electron_barrier_eV": 1.02, "hole_barrier_eV": 3.16, "hse06_band_gap_eV": 4.19, "interface_energy_J_per_m2": 1.76, "interface_energy_with_no_reservoir_J_per_m2": 1.88, "values_are": "means over the cells", "cells_without_a_result": 0, "barrier_standard_error_eV": 0.19, "barrier_standard_error_is": "from the 0.27 eV by which such a contact's cells usually scatter", "chemical_potentials_against_the_elements_eV": {"Ga": -2.61, "O": -1.74, "Ni": -0.19, "Ge": -0.39}, "cells": [{"contact_face": "(001)", "contact_strains_percent": [1.5, -5.0], "area_angstrom2": 37.2, "formula": "Ga32Ge20Ni38O48", "electron_barrier_eV": 1.05, "hole_barrier_eV": 3.13, "interface_energy_J_per_m2": 1.61, "k_mesh": [4, 4, 1], "largest_force_eV_per_angstrom": 0.031, "relaxation_settled": true, "thickest_mixed_layer_angstrom": 0.0, "contact_atoms": 58, "contact_atoms_over_3.6_angstrom_from_the_semiconductors": 42, "structure_from_the_learned_potential": {"lattice_angstrom": [[-6.077, 0.0, 0.0], [1.519, -6.128, 0.0], [-2.955, 2.038, 40.989]], "species": ["Ni", "Ni", "Ge", "Ge", "Ni", "Ni", "Ni", "Ni", "Ge", "Ge", "Ni", "O", "O", "Ga", "Ga", "O", "O", "Ga", "Ga", "O", "O", "O", "O", "Ga", "Ga", "O", "O", "Ga", "Ga", "O", "O", "O", "O", "Ga", "Ga", "O", "O", "Ga", "Ga", "O", "O", "O", "O", "Ga", "Ga", "O", "O", "Ga", "Ga", "O", "O", "O", "O", "Ga", "Ga", "O", "O", "Ga", "Ga", "O", "O", "O", "O", "Ga", "Ga", "O", "O", "Ga", "Ga", "O", "O", "O", "O", "Ga", "Ga", "O", "O", "Ga", "Ga", "O", "O", "O", "O", "Ga", "Ga", "O", "O", "Ga", "Ga", "O", "O", "Ni", "Ge", "Ge", "Ni", "Ni", "Ni", "Ni", "Ge", "Ge", "Ni", "Ni", "Ni", "Ni", "Ge", "Ge", "Ni", "Ni", "Ni", "Ni", "Ge", "Ge", "Ni", "Ni", "Ni", "Ni", "Ge", "Ge", "Ni", "Ni", "Ni", "Ni", "Ge", "Ge", "Ni", "Ni", "Ni", "Ni", "Ge", "Ge", "Ni", "Ni", "Ni", "Ni", "Ge", "Ge", "Ni", "Ni"], "cartesian_positions_angstrom": [[-5.006, -3.286, -14.874], [-2.697, -0.244, -14.749], [-4.802, -1.001, -14.066], [-1.006, -4.176, -13.905], [0.97, -5.674, -13.67], [-2.681, -2.582, -13.607], [-0.217, -2.271, -12.75], [-2.73, -5.298, -12.628], [-4.422, -3.713, -12.569], [-1.871, -0.77, -12.174], [-4.075, -1.476, -11.801], [-2.962, -5.997, -10.763], [-0.044, -5.976, -10.639], [-0.009, -2.717, -10.338], [-3.102, -2.75, -10.078], [-1.55, -3.721, -9.945], [-4.607, -3.834, -9.848], [-4.543, -5.714, -9.512], [-1.529, -5.606, -9.449], [0.015, -1.45, -8.898], [-3.046, -1.427, -8.77], [-3.041, -5.498, -8.128], [-0.008, -5.512, -8.105], [-1.526, -1.282, -7.414], [-4.555, -1.29, -7.411], [-1.519, -3.197, -7.136], [-4.553, -3.193, -7.112], [0.003, -4.175, -6.798], [-3.037, -4.176, -6.786], [-0.0, -0.926, -6.282], [-3.042, -0.905, -6.256], [-3.039, -4.653, -5.03], [0.001, -4.644, -5.033], [0.0, -1.377, -4.484], [-3.038, -1.377, -4.484], [-4.557, -2.371, -4.196], [-1.519, -2.371, -4.196], [-4.557, -4.28, -3.866], [-1.519, -4.28, -3.866], [0.0, -0.043, -3.178], [-3.038, -0.043, -3.178], [-3.038, -4.115, -2.462], [0.0, -4.115, -2.462], [-3.038, -6.005, -1.775], [0.0, -6.005, -1.775], [-4.557, -1.787, -1.445], [-1.519, -1.787, -1.445], [-3.038, -2.78, -1.156], [0.0, -2.78, -1.156], [-4.557, -5.652, -0.616], [-1.519, -5.652, -0.616], [-3.038, -3.248, 0.616], [0.0, -3.248, 0.616], [-4.557, -6.119, 1.156], [-1.519, -6.119, 1.156], [-4.557, -0.985, 1.445], [-1.519, -0.985, 1.445], [-4.557, -2.894, 1.775], [-1.519, -2.894, 1.775], [-4.557, -4.785, 2.462], [-1.519, -4.785, 2.462], [-3.038, -2.729, 3.178], [0.0, -2.729, 3.178], [-3.038, -4.619, 3.866], [0.0, -4.619, 3.866], [-4.557, -0.401, 4.196], [-1.519, -0.401, 4.196], [-3.038, -1.394, 4.484], [0.0, -1.394, 4.484], [-4.558, -4.255, 5.034], [-1.519, -4.245, 5.03], [-3.035, -1.865, 6.256], [0.0, -1.846, 6.282], [-1.519, -4.723, 6.786], [-4.559, -4.724, 6.798], [-0.003, -5.706, 7.112], [-3.037, -5.703, 7.136], [-1.522, -1.482, 7.41], [-4.551, -1.49, 7.414], [-4.551, -3.387, 8.105], [-1.517, -3.4, 8.126], [-3.032, -1.344, 8.769], [-0.017, -1.321, 8.898], [-3.03, -3.294, 9.448], [-0.016, -3.185, 9.512], [0.051, -5.065, 9.847], [-3.005, -5.178, 9.946], [-2.972, -0.021, 10.076], [0.012, -0.053, 10.33], [-4.514, -2.924, 10.638], [-1.596, -2.905, 10.762], [-1.994, -1.294, 11.8], [-4.2, -1.993, 12.167], [-0.124, -5.183, 12.564], [-1.819, -3.601, 12.628], [-5.853, -0.492, 12.745], [-3.386, -0.18, 13.601], [0.558, -3.22, 13.666], [-3.543, -4.72, 13.907], [-1.264, -1.768, 14.064], [-3.37, -2.522, 14.746], [0.461, -5.61, 14.87], [-5.276, -1.026, 15.246], [-1.457, -4.054, 15.192], [-3.173, -0.202, 15.994], [0.649, -3.286, 16.058], [-1.394, -1.706, 16.424], [-3.632, -4.785, 16.368], [-0.046, -5.163, 17.292], [-3.825, -2.082, 17.276], [-5.85, -0.522, 17.652], [-2.056, -3.599, 17.65], [-2.228, -5.867, 18.425], [0.05, -2.798, 18.425], [-1.848, -1.268, 18.92], [-4.125, -4.333, 18.902], [-0.159, -5.12, 19.68], [-3.956, -2.06, 19.674], [-5.734, -0.555, 20.054], [-1.94, -3.622, 20.055], [-3.29, -0.172, 20.935], [0.512, -3.234, 20.933], [-1.267, -1.737, 21.307], [-3.547, -4.797, 21.313], [0.423, -5.59, 22.068], [-3.376, -2.524, 22.087], [-5.273, -0.991, 22.563], [-1.475, -4.061, 22.562], [-3.171, -0.207, 23.336], [0.631, -3.257, 23.337], [-1.379, -1.693, 23.694], [-3.676, -4.774, 23.71], [-0.03, -5.148, 24.563], [-3.869, -2.071, 24.621], [-5.849, -0.527, 24.99], [-2.073, -3.57, 24.928], [-2.227, -5.831, 25.738], [0.033, -2.802, 25.797]]}, "structure_relaxed_in_r2scan": {"lattice_angstrom": [[-6.077, 0.0, 0.0], [1.519, -6.128, 0.0], [-2.863, 1.982, 40.977]], "species": ["Ni", "Ni", "Ge", "Ge", "Ni", "Ni", "Ni", "Ni", "Ge", "Ge", "Ni", "O", "O", "Ga", "Ga", "O", "O", "Ga", "Ga", "O", "O", "O", "O", "Ga", "Ga", "O", "O", "Ga", "Ga", "O", "O", "O", "O", "Ga", "Ga", "O", "O", "Ga", "Ga", "O", "O", "O", "O", "Ga", "Ga", "O", "O", "Ga", "Ga", "O", "O", "O", "O", "Ga", "Ga", "O", "O", "Ga", "Ga", "O", "O", "O", "O", "Ga", "Ga", "O", "O", "Ga", "Ga", "O", "O", "O", "O", "Ga", "Ga", "O", "O", "Ga", "Ga", "O", "O", "O", "O", "Ga", "Ga", "O", "O", "Ga", "Ga", "O", "O", "Ni", "Ge", "Ge", "Ni", "Ni", "Ni", "Ni", "Ge", "Ge", "Ni", "Ni", "Ni", "Ni", "Ge", "Ge", "Ni", "Ni", "Ni", "Ni", "Ge", "Ge", "Ni", "Ni", "Ni", "Ni", "Ge", "Ge", "Ni", "Ni", "Ni", "Ni", "Ge", "Ge", "Ni", "Ni", "Ni", "Ni", "Ge", "Ge", "Ni", "Ni", "Ni", "Ni", "Ge", "Ge", "Ni", "Ni"], "cartesian_positions_angstrom": [[-5.028, -3.275, -14.823], [-2.732, -0.243, -14.665], [-4.849, -0.989, -14.062], [-1.026, -4.155, -13.911], [0.95, -5.669, -13.665], [-2.709, -2.59, -13.61], [-0.263, -2.261, -12.732], [-2.733, -5.28, -12.63], [-4.456, -3.714, -12.561], [-1.933, -0.755, -12.189], [-4.128, -1.483, -11.783], [-2.963, -5.99, -10.731], [-0.052, -5.99, -10.632], [0.01, -2.711, -10.335], [-3.087, -2.739, -10.093], [-1.534, -3.707, -9.916], [-4.59, -3.828, -9.826], [-4.537, -5.711, -9.527], [-1.525, -5.599, -9.448], [0.016, -1.44, -8.872], [-3.038, -1.428, -8.754], [-3.033, -5.491, -8.112], [-0.006, -5.503, -8.099], [-1.522, -1.27, -7.423], [-4.553, -1.275, -7.419], [-1.516, -3.182, -7.103], [-4.553, -3.178, -7.083], [0.005, -4.166, -6.802], [-3.036, -4.164, -6.791], [0.002, -0.922, -6.269], [-3.04, -0.904, -6.246], [-3.038, -4.637, -5.022], [0.002, -4.631, -5.025], [0.0, -1.377, -4.484], [-3.038, -1.377, -4.484], [-4.557, -2.371, -4.196], [-1.519, -2.371, -4.196], [-4.557, -4.28, -3.866], [-1.519, -4.28, -3.866], [0.0, -0.043, -3.178], [-3.038, -0.043, -3.178], [-3.038, -4.115, -2.462], [0.0, -4.115, -2.462], [-3.038, -6.005, -1.775], [0.0, -6.005, -1.775], [-4.557, -1.787, -1.445], [-1.519, -1.787, -1.445], [-3.038, -2.78, -1.156], [0.0, -2.78, -1.156], [-4.557, -5.652, -0.616], [-1.519, -5.652, -0.616], [-3.038, -3.248, 0.616], [0.0, -3.248, 0.616], [-4.557, -6.119, 1.156], [-1.519, -6.119, 1.156], [-4.557, -0.985, 1.445], [-1.519, -0.985, 1.445], [-4.557, -2.894, 1.775], [-1.519, -2.894, 1.775], [-4.557, -4.785, 2.462], [-1.519, -4.785, 2.462], [-3.038, -2.729, 3.178], [0.0, -2.729, 3.178], [-3.038, -4.619, 3.866], [0.0, -4.619, 3.866], [-4.557, -0.401, 4.196], [-1.519, -0.401, 4.196], [-3.038, -1.394, 4.484], [0.0, -1.394, 4.484], [-4.56, -4.267, 5.025], [-1.52, -4.261, 5.023], [-3.041, -1.866, 6.247], [-0.006, -1.848, 6.27], [-1.525, -4.73, 6.792], [-4.566, -4.728, 6.802], [-0.009, -5.716, 7.085], [-3.045, -5.712, 7.104], [-1.529, -1.492, 7.419], [-4.56, -1.497, 7.422], [-4.558, -3.39, 8.099], [-1.532, -3.402, 8.113], [-3.046, -1.339, 8.753], [-0.026, -1.325, 8.872], [-3.042, -3.294, 9.449], [-0.031, -3.182, 9.528], [0.022, -5.065, 9.826], [-3.035, -5.186, 9.914], [-3.0, -0.027, 10.092], [-0.02, -0.055, 10.335], [-4.516, -2.903, 10.633], [-1.606, -2.902, 10.732], [-1.963, -1.281, 11.785], [-4.16, -2.006, 12.189], [-0.118, -5.176, 12.56], [-1.84, -3.61, 12.632], [-5.83, -0.501, 12.734], [-3.387, -0.167, 13.608], [0.548, -3.216, 13.663], [-3.553, -4.73, 13.911], [-1.25, -1.768, 14.064], [-3.37, -2.512, 14.666], [0.445, -5.607, 14.824], [-5.277, -1.007, 15.269], [-1.464, -4.055, 15.201], [-3.152, -0.217, 16.004], [0.659, -3.291, 16.052], [-1.371, -1.725, 16.427], [-3.622, -4.781, 16.384], [-0.03, -5.173, 17.279], [-3.798, -2.115, 17.246], [-5.838, -0.53, 17.656], [-2.029, -3.617, 17.652], [-2.203, -5.894, 18.383], [0.086, -2.813, 18.399], [-1.818, -1.283, 18.938], [-4.102, -4.356, 18.922], [-0.145, -5.128, 19.672], [-3.938, -2.071, 19.66], [-5.71, -0.569, 20.058], [-1.926, -3.631, 20.05], [-3.264, -0.19, 20.918], [0.547, -3.256, 20.926], [-1.233, -1.76, 21.304], [-3.518, -4.816, 21.317], [0.44, -5.604, 22.038], [-3.353, -2.531, 22.053], [-5.252, -0.994, 22.594], [-1.464, -4.074, 22.578], [-3.136, -0.231, 23.32], [0.652, -3.272, 23.324], [-1.348, -1.715, 23.698], [-3.655, -4.774, 23.732], [-0.003, -5.167, 24.549], [-3.828, -2.112, 24.591], [-5.816, -0.548, 24.972], [-2.031, -3.602, 24.925], [-2.168, -5.889, 25.709], [0.096, -2.842, 25.777]]}}, {"contact_face": "(001)", "contact_strains_percent": [-0.2, -3.4], "area_angstrom2": 74.5, "formula": "Ga64Ge40Ni73O96", "electron_barrier_eV": 0.99, "hole_barrier_eV": 3.19, "interface_energy_J_per_m2": 1.91, "k_mesh": [4, 2, 1], "largest_force_eV_per_angstrom": 0.05, "relaxation_settled": true, "thickest_mixed_layer_angstrom": 0.0, "contact_atoms": 113, "contact_atoms_over_3.6_angstrom_from_the_semiconductors": 87, "structure_from_the_learned_potential": {"lattice_angstrom": [[-1.519, 6.128, 0.0], [-12.153, 0.0, 0.0], [2.565, -1.226, 40.998]], "species": ["Ni", "Ni", "Ni", "Ni", "Ni", "Ni", "Ni", "Ni", "Ge", "Ge", "Ge", "Ge", "Ni", "Ni", "Ni", "Ni", "Ni", "Ge", "Ni", "Ge", "Ge", "Ge", "Ni", "O", "O", "O", "O", "Ga", "Ga", "Ga", "Ga", "O", "O", "O", "O", "Ga", "Ga", "Ga", "Ga", "O", "O", "O", "O", "O", "O", "O", "O", "Ga", "Ga", "Ga", "Ga", "O", "O", "O", "O", "Ga", "Ga", "Ga", "Ga", "O", "O", "O", "O", "O", "O", "O", "O", "Ga", "Ga", "Ga", "Ga", "O", "O", "O", "O", "Ga", "Ga", "Ga", "Ga", "O", "O", "O", "O", "O", "O", "O", "O", "Ga", "Ga", "Ga", "Ga", "O", "O", "O", "O", "Ga", "Ga", "Ga", "Ga", "O", "O", "O", "O", "O", "O", "O", "O", "Ga", "Ga", "Ga", "Ga", "O", "O", "O", "O", "Ga", "Ga", "Ga", "Ga", "O", "O", "O", "O", "O", "O", "O", "O", "Ga", "Ga", "Ga", "Ga", "O", "O", "O", "O", "Ga", "Ga", "Ga", "Ga", "O", "O", "O", "O", "O", "O", "O", "O", "Ga", "Ga", "Ga", "Ga", "O", "O", "O", "O", "Ga", "Ga", "Ga", "Ga", "O", "O", "O", "O", "O", "O", "O", "O", "Ga", "Ga", "Ga", "Ga", "O", "O", "O", "O", "Ga", "Ga", "Ga", "Ga", "O", "O", "O", "O", "Ni", "Ni", "Ni", "Ge", "Ge", "Ge", "Ge", "Ni", "Ni", "Ni", "Ni", "Ni", "Ni", "Ni", "Ge", "Ge", "Ge", "Ge", "Ni", "Ni", "Ni", "Ni", "Ni", "Ni", "Ni", "Ni", "Ge", "Ge", "Ge", "Ge", "Ni", "Ni", "Ni", "Ni", "Ni", "Ni", "Ni", "Ni", "Ge", "Ge", "Ge", "Ge", "Ni", "Ni", "Ni", "Ni", "Ni", "Ni", "Ni", "Ni", "Ge", "Ge", "Ge", "Ge", "Ni", "Ni", "Ni", "Ni", "Ni", "Ni", "Ni", "Ni", "Ge", "Ge", "Ge", "Ge", "Ni", "Ni", "Ni", "Ni", "Ni", "Ni", "Ni", "Ni", "Ge", "Ge", "Ge", "Ge", "Ni", "Ni", "Ni", "Ni", "Ni", "Ni", "Ni", "Ni", "Ge", "Ge", "Ge", "Ge"], "cartesian_positions_angstrom": [[-3.549, 4.655, -15.134], [-5.423, 0.092, -15.15], [-12.262, 3.124, -14.992], [-8.801, 1.647, -14.92], [-4.408, 2.381, -14.857], [-7.958, 3.995, -14.769], [-11.4, 5.561, -14.46], [-0.93, 0.717, -14.461], [-5.815, 4.302, -13.955], [-9.07, 5.943, -13.81], [-10.983, 1.354, -13.681], [-2.25, 2.501, -13.704], [-3.305, 0.269, -13.704], [-6.505, 1.906, -13.572], [-10.212, 3.512, -13.489], [-1.483, 4.687, -13.44], [-4.142, 3.521, -12.62], [-8.136, 3.106, -12.582], [-12.434, 2.839, -12.301], [-3.21, 5.642, -12.312], [-4.757, 1.2, -12.263], [-11.726, 5.067, -12.114], [-9.374, 4.862, -11.706], [-10.57, 0.076, -10.718], [-4.632, 0.277, -10.699], [-1.526, 0.217, -10.674], [-7.605, 0.181, -10.594], [-1.502, 3.339, -10.272], [-4.539, 3.437, -10.292], [-10.541, 3.403, -10.174], [-7.643, 3.382, -10.105], [-12.066, 2.306, -10.123], [-6.08, 2.446, -9.842], [-3.011, 2.392, -9.839], [-9.13, 2.326, -9.712], [-12.113, 0.422, -9.523], [-9.094, 0.442, -9.448], [-6.123, 0.525, -9.445], [-3.061, 0.512, -9.452], [-1.51, 4.657, -8.939], [-4.567, 4.734, -8.896], [-7.586, 4.719, -8.807], [-10.652, 4.669, -8.779], [-10.66, 0.602, -8.132], [-1.489, 0.616, -8.138], [-4.56, 0.642, -8.106], [-7.593, 0.628, -8.04], [-3.046, 4.832, -7.451], [-6.08, 4.853, -7.424], [-12.147, 4.82, -7.418], [-9.115, 4.859, -7.373], [-12.154, 2.902, -7.198], [-3.034, 2.933, -7.13], [-6.079, 2.953, -7.098], [-9.123, 2.954, -7.056], [-10.633, 1.938, -6.804], [-1.519, 1.941, -6.804], [-4.562, 1.971, -6.785], [-7.598, 1.976, -6.76], [-1.52, 5.17, -6.297], [-10.653, 5.221, -6.255], [-7.586, 5.223, -6.256], [-4.549, 5.205, -6.285], [-10.643, 1.475, -5.038], [-7.594, 1.471, -5.014], [-4.555, 1.479, -5.031], [-1.517, 1.479, -5.04], [-1.519, 4.751, -4.484], [-10.634, 4.751, -4.484], [-7.596, 4.751, -4.484], [-4.557, 4.751, -4.484], [-12.153, 3.757, -4.196], [-9.115, 3.757, -4.196], [-6.076, 3.757, -4.196], [-3.038, 3.757, -4.196], [-12.153, 1.848, -3.866], [-9.115, 1.848, -3.866], [-6.076, 1.848, -3.866], [-3.038, 1.848, -3.866], [-1.519, 6.085, -3.178], [-10.634, 6.085, -3.178], [-7.596, 6.085, -3.178], [-4.557, 6.085, -3.178], [-10.634, 2.013, -2.462], [-7.596, 2.013, -2.462], [-4.557, 2.013, -2.462], [-1.519, 2.013, -2.462], [-10.634, 0.123, -1.775], [-7.596, 0.123, -1.775], [-4.557, 0.123, -1.775], [-1.519, 0.123, -1.775], [-12.153, 4.341, -1.445], [-9.115, 4.341, -1.445], [-6.076, 4.341, -1.445], [-3.038, 4.341, -1.445], [-10.634, 3.348, -1.156], [-7.596, 3.348, -1.156], [-4.557, 3.348, -1.156], [-1.519, 3.348, -1.156], [-12.153, 0.476, -0.616], [-9.115, 0.476, -0.616], [-6.076, 0.476, -0.616], [-3.038, 0.476, -0.616], [-10.634, 2.88, 0.616], [-7.596, 2.88, 0.616], [-4.557, 2.88, 0.616], [-1.519, 2.88, 0.616], [-12.153, 0.008, 1.156], [-9.115, 0.008, 1.156], [-6.076, 0.008, 1.156], [-3.038, 0.008, 1.156], [-12.153, 5.143, 1.445], [-9.115, 5.143, 1.445], [-6.076, 5.143, 1.445], [-3.038, 5.143, 1.445], [-12.153, 3.233, 1.775], [-9.115, 3.233, 1.775], [-6.076, 3.233, 1.775], [-3.038, 3.233, 1.775], [-12.153, 1.343, 2.462], [-9.115, 1.343, 2.462], [-6.076, 1.343, 2.462], [-3.038, 1.343, 2.462], [-10.634, 3.399, 3.178], [-7.596, 3.399, 3.178], [-4.557, 3.399, 3.178], [-1.519, 3.399, 3.178], [-10.634, 1.509, 3.866], [-7.596, 1.509, 3.866], [-4.557, 1.509, 3.866], [-1.519, 1.509, 3.866], [-12.153, 5.727, 4.196], [-9.115, 5.727, 4.196], [-6.076, 5.727, 4.196], [-3.038, 5.727, 4.196], [-10.634, 4.734, 4.484], [-7.596, 4.734, 4.484], [-4.557, 4.734, 4.484], [-1.519, 4.734, 4.484], [-12.155, 1.871, 5.042], [-9.118, 1.879, 5.021], [-6.074, 1.887, 5.03], [-3.034, 1.881, 5.034], [-10.639, 4.268, 6.263], [-7.586, 4.263, 6.257], [-4.559, 4.307, 6.29], [-1.524, 4.292, 6.283], [-9.113, 1.385, 6.771], [-3.036, 1.406, 6.793], [-6.079, 1.415, 6.791], [-12.148, 1.39, 6.802], [-7.59, 0.41, 7.084], [-4.56, 0.439, 7.116], [-10.631, 0.412, 7.135], [-1.519, 0.43, 7.17], [-9.105, 4.63, 7.389], [-12.146, 4.632, 7.412], [-6.088, 4.67, 7.424], [-3.046, 4.647, 7.438], [-9.129, 2.721, 8.066], [-3.049, 2.739, 8.109], [-6.074, 2.753, 8.109], [-12.154, 2.721, 8.13], [-7.595, 4.803, 8.79], [-10.644, 4.774, 8.814], [-1.519, 4.752, 8.87], [-4.571, 4.838, 8.91], [-4.586, 2.904, 9.466], [-7.599, 2.895, 9.454], [-1.487, 2.873, 9.467], [-10.581, 2.866, 9.476], [-7.617, 1.002, 9.811], [-10.684, 0.922, 9.909], [-4.661, 1.001, 9.896], [-1.542, 0.992, 9.947], [-10.631, 6.073, 10.131], [-7.678, 6.071, 10.2], [-1.601, 5.933, 10.299], [-4.663, 6.121, 10.301], [-3.051, 3.236, 10.619], [-9.072, 3.182, 10.619], [-6.085, 3.262, 10.687], [-12.021, 3.179, 10.741], [-8.702, 4.532, 11.824], [-1.567, 0.963, 12.087], [-10.834, 0.138, 12.114], [-6.366, 4.331, 12.188], [-11.767, 2.293, 12.347], [-3.089, 2.764, 12.397], [-8.519, 0.198, 12.649], [-3.958, 0.334, 12.674], [-2.223, 4.973, 12.808], [-7.565, 2.35, 12.992], [-4.51, 4.189, 13.672], [-7.923, 5.968, 13.606], [-9.948, 1.67, 13.788], [-1.214, 2.859, 13.84], [-5.484, 1.928, 13.984], [-12.429, 5.009, 14.061], [-9.065, 3.755, 14.093], [-2.135, 0.28, 14.174], [-12.103, 0.854, 14.935], [-6.772, 3.888, 14.873], [-10.292, 5.558, 14.928], [-3.386, 2.307, 15.036], [-7.788, 1.666, 15.393], [-11.209, 3.245, 15.341], [-2.438, 4.632, 15.389], [-4.329, 0.043, 15.295], [-8.067, 5.861, 16.054], [-9.989, 1.292, 16.155], [-1.217, 2.721, 16.209], [-4.666, 4.247, 16.128], [-8.95, 3.703, 16.487], [-12.356, 5.225, 16.492], [-2.104, 0.541, 16.521], [-5.536, 2.075, 16.46], [-6.64, 4.52, 17.381], [-10.015, 6.057, 17.413], [-11.926, 1.384, 17.467], [-3.203, 2.953, 17.459], [-7.485, 2.339, 17.76], [-10.895, 3.886, 17.785], [-2.158, 5.343, 17.788], [-4.076, 0.772, 17.748], [-6.275, 0.408, 18.546], [-9.693, 1.945, 18.555], [-0.93, 3.444, 18.56], [-4.385, 4.993, 18.533], [-8.748, 4.239, 19.036], [-12.149, 5.756, 19.052], [-1.895, 1.153, 19.032], [-5.335, 2.702, 19.012], [-6.539, 4.626, 19.785], [-9.951, 6.162, 19.813], [-11.84, 1.55, 19.839], [-3.113, 3.074, 19.818], [-7.583, 2.216, 20.162], [-10.976, 3.73, 20.185], [-2.23, 5.241, 20.17], [-4.153, 0.67, 20.148], [-7.996, 5.957, 21.08], [-9.879, 1.372, 21.11], [-1.139, 2.905, 21.094], [-4.578, 4.432, 21.061], [-9.024, 3.554, 21.476], [-12.42, 5.076, 21.468], [-2.174, 0.475, 21.397], [-5.617, 2.016, 21.409], [-6.818, 3.942, 22.211], [-10.221, 5.48, 22.252], [-12.119, 0.868, 22.24], [-3.403, 2.391, 22.174], [-7.781, 1.663, 22.712], [-11.149, 3.168, 22.741], [-2.433, 4.672, 22.671], [-4.375, 0.11, 22.665], [-8.084, 5.876, 23.494], [-9.942, 1.245, 23.533], [-1.205, 2.758, 23.486], [-4.683, 4.326, 23.448], [-8.935, 3.708, 23.904], [-12.294, 5.198, 23.87], [-2.117, 0.602, 23.748], [-5.552, 2.149, 23.786], [-6.649, 4.536, 24.773], [-9.998, 6.04, 24.845], [-11.877, 1.452, 24.81], [-3.211, 2.973, 24.662], [-7.516, 2.309, 25.13], [-10.887, 3.838, 25.193], [-2.152, 5.38, 24.973], [-4.09, 0.789, 25.032]]}, "structure_relaxed_in_r2scan": {"lattice_angstrom": [[-1.519, 6.128, 0.0], [-12.153, 0.0, 0.0], [2.595, -1.274, 41.009]], "species": ["Ni", "Ni", "Ni", "Ni", "Ni", "Ni", "Ni", "Ni", "Ge", "Ge", "Ge", "Ge", "Ni", "Ni", "Ni", "Ni", "Ni", "Ge", "Ni", "Ge", "Ge", "Ge", "Ni", "O", "O", "O", "O", "Ga", "Ga", "Ga", "Ga", "O", "O", "O", "O", "Ga", "Ga", "Ga", "Ga", "O", "O", "O", "O", "O", "O", "O", "O", "Ga", "Ga", "Ga", "Ga", "O", "O", "O", "O", "Ga", "Ga", "Ga", "Ga", "O", "O", "O", "O", "O", "O", "O", "O", "Ga", "Ga", "Ga", "Ga", "O", "O", "O", "O", "Ga", "Ga", "Ga", "Ga", "O", "O", "O", "O", "O", "O", "O", "O", "Ga", "Ga", "Ga", "Ga", "O", "O", "O", "O", "Ga", "Ga", "Ga", "Ga", "O", "O", "O", "O", "O", "O", "O", "O", "Ga", "Ga", "Ga", "Ga", "O", "O", "O", "O", "Ga", "Ga", "Ga", "Ga", "O", "O", "O", "O", "O", "O", "O", "O", "Ga", "Ga", "Ga", "Ga", "O", "O", "O", "O", "Ga", "Ga", "Ga", "Ga", "O", "O", "O", "O", "O", "O", "O", "O", "Ga", "Ga", "Ga", "Ga", "O", "O", "O", "O", "Ga", "Ga", "Ga", "Ga", "O", "O", "O", "O", "O", "O", "O", "O", "Ga", "Ga", "Ga", "Ga", "O", "O", "O", "O", "Ga", "Ga", "Ga", "Ga", "O", "O", "O", "O", "Ni", "Ni", "Ni", "Ge", "Ge", "Ge", "Ge", "Ni", "Ni", "Ni", "Ni", "Ni", "Ni", "Ni", "Ge", "Ge", "Ge", "Ge", "Ni", "Ni", "Ni", "Ni", "Ni", "Ni", "Ni", "Ni", "Ge", "Ge", "Ge", "Ge", "Ni", "Ni", "Ni", "Ni", "Ni", "Ni", "Ni", "Ni", "Ge", "Ge", "Ge", "Ge", "Ni", "Ni", "Ni", "Ni", "Ni", "Ni", "Ni", "Ni", "Ge", "Ge", "Ge", "Ge", "Ni", "Ni", "Ni", "Ni", "Ni", "Ni", "Ni", "Ni", "Ge", "Ge", "Ge", "Ge", "Ni", "Ni", "Ni", "Ni", "Ni", "Ni", "Ni", "Ni", "Ge", "Ge", "Ge", "Ge", "Ni", "Ni", "Ni", "Ni", "Ni", "Ni", "Ni", "Ni", "Ge", "Ge", "Ge", "Ge"], "cartesian_positions_angstrom": [[-3.58, 4.654, -15.168], [-5.482, 0.078, -15.204], [-12.306, 3.145, -15.055], [-8.852, 1.634, -14.978], [-4.474, 2.373, -14.814], [-8.033, 3.993, -14.739], [-11.445, 5.541, -14.413], [-0.997, 0.757, -14.387], [-5.886, 4.274, -13.975], [-9.13, 5.914, -13.812], [-11.013, 1.364, -13.753], [-2.347, 2.537, -13.723], [-3.387, 0.216, -13.691], [-6.582, 1.815, -13.608], [-10.234, 3.501, -13.513], [-1.514, 4.714, -13.438], [-4.165, 3.615, -12.628], [-8.135, 3.055, -12.583], [-12.492, 2.862, -12.454], [-3.237, 5.704, -12.317], [-4.776, 1.296, -12.276], [-11.714, 5.04, -12.086], [-9.371, 4.801, -11.684], [-10.566, 0.092, -10.715], [-4.623, 0.349, -10.703], [-1.517, 0.236, -10.668], [-7.611, 0.142, -10.579], [-1.455, 3.308, -10.281], [-4.524, 3.432, -10.297], [-10.567, 3.383, -10.135], [-7.634, 3.407, -10.127], [-12.061, 2.305, -9.93], [-6.083, 2.461, -9.814], [-2.989, 2.411, -9.807], [-9.116, 2.339, -9.714], [-12.104, 0.422, -9.511], [-9.092, 0.454, -9.45], [-6.123, 0.536, -9.463], [-3.059, 0.529, -9.459], [-1.498, 4.664, -8.923], [-4.563, 4.742, -8.887], [-7.577, 4.733, -8.799], [-10.639, 4.678, -8.751], [-10.643, 0.608, -8.107], [-1.493, 0.614, -8.118], [-4.555, 0.653, -8.098], [-7.586, 0.643, -8.035], [-3.041, 4.842, -7.463], [-6.073, 4.868, -7.437], [-12.145, 4.835, -7.416], [-9.111, 4.878, -7.382], [-12.151, 2.927, -7.12], [-3.031, 2.948, -7.095], [-6.073, 2.971, -7.07], [-9.119, 2.97, -7.039], [-10.628, 1.951, -6.8], [-1.517, 1.947, -6.804], [-4.558, 1.982, -6.789], [-7.593, 1.993, -6.766], [-1.52, 5.18, -6.284], [-10.646, 5.234, -6.24], [-7.583, 5.225, -6.249], [-4.547, 5.204, -6.275], [-10.638, 1.489, -5.025], [-7.594, 1.492, -5.008], [-4.555, 1.495, -5.022], [-1.518, 1.49, -5.028], [-1.519, 4.751, -4.484], [-10.634, 4.751, -4.484], [-7.596, 4.751, -4.484], [-4.557, 4.751, -4.484], [-12.153, 3.757, -4.196], [-9.115, 3.757, -4.196], [-6.076, 3.757, -4.196], [-3.038, 3.757, -4.196], [-12.153, 1.848, -3.866], [-9.115, 1.848, -3.866], [-6.076, 1.848, -3.866], [-3.038, 1.848, -3.866], [-1.519, 6.085, -3.178], [-10.634, 6.085, -3.178], [-7.596, 6.085, -3.178], [-4.557, 6.085, -3.178], [-10.634, 2.013, -2.462], [-7.596, 2.013, -2.462], [-4.557, 2.013, -2.462], [-1.519, 2.013, -2.462], [-10.634, 0.123, -1.775], [-7.596, 0.123, -1.775], [-4.557, 0.123, -1.775], [-1.519, 0.123, -1.775], [-12.153, 4.341, -1.445], [-9.115, 4.341, -1.445], [-6.076, 4.341, -1.445], [-3.038, 4.341, -1.445], [-10.634, 3.348, -1.156], [-7.596, 3.348, -1.156], [-4.557, 3.348, -1.156], [-1.519, 3.348, -1.156], [-12.153, 0.476, -0.616], [-9.115, 0.476, -0.616], [-6.076, 0.476, -0.616], [-3.038, 0.476, -0.616], [-10.634, 2.88, 0.616], [-7.596, 2.88, 0.616], [-4.557, 2.88, 0.616], [-1.519, 2.88, 0.616], [-12.153, 0.008, 1.156], [-9.115, 0.008, 1.156], [-6.076, 0.008, 1.156], [-3.038, 0.008, 1.156], [-12.153, 5.143, 1.445], [-9.115, 5.143, 1.445], [-6.076, 5.143, 1.445], [-3.038, 5.143, 1.445], [-12.153, 3.233, 1.775], [-9.115, 3.233, 1.775], [-6.076, 3.233, 1.775], [-3.038, 3.233, 1.775], [-12.153, 1.343, 2.462], [-9.115, 1.343, 2.462], [-6.076, 1.343, 2.462], [-3.038, 1.343, 2.462], [-10.634, 3.399, 3.178], [-7.596, 3.399, 3.178], [-4.557, 3.399, 3.178], [-1.519, 3.399, 3.178], [-10.634, 1.509, 3.866], [-7.596, 1.509, 3.866], [-4.557, 1.509, 3.866], [-1.519, 1.509, 3.866], [-12.153, 5.727, 4.196], [-9.115, 5.727, 4.196], [-6.076, 5.727, 4.196], [-3.038, 5.727, 4.196], [-10.634, 4.734, 4.484], [-7.596, 4.734, 4.484], [-4.557, 4.734, 4.484], [-1.519, 4.734, 4.484], [-12.157, 1.862, 5.03], [-9.115, 1.868, 5.008], [-6.073, 1.87, 5.022], [-3.034, 1.864, 5.028], [-10.635, 4.266, 6.254], [-7.578, 4.265, 6.245], [-4.552, 4.306, 6.282], [-1.53, 4.29, 6.273], [-9.113, 1.38, 6.77], [-3.032, 1.409, 6.804], [-6.076, 1.405, 6.795], [-12.148, 1.394, 6.804], [-7.59, 0.404, 7.064], [-4.552, 0.431, 7.093], [-10.633, 0.395, 7.052], [-1.516, 0.426, 7.152], [-9.1, 4.624, 7.396], [-12.148, 4.629, 7.417], [-6.078, 4.661, 7.43], [-3.042, 4.643, 7.454], [-9.11, 2.728, 8.04], [-3.047, 2.74, 8.115], [-6.062, 2.744, 8.102], [-12.162, 2.733, 8.112], [-7.581, 4.8, 8.764], [-10.641, 4.78, 8.806], [-1.511, 4.758, 8.863], [-4.561, 4.828, 8.901], [-4.576, 2.895, 9.48], [-7.59, 2.882, 9.45], [-1.473, 2.886, 9.496], [-10.574, 2.876, 9.465], [-7.608, 0.99, 9.803], [-10.655, 0.961, 9.727], [-4.644, 0.992, 9.879], [-1.529, 1.001, 9.951], [-10.662, 6.098, 10.144], [-7.662, 6.058, 10.194], [-1.52, 6.002, 10.277], [-4.642, 6.121, 10.313], [-3.048, 3.221, 10.642], [-9.066, 3.21, 10.587], [-6.084, 3.258, 10.673], [-12.014, 3.138, 10.742], [-8.698, 4.544, 11.808], [-1.575, 0.905, 12.088], [-10.892, 0.075, 12.218], [-6.402, 4.287, 12.203], [-11.776, 2.237, 12.353], [-3.081, 2.706, 12.412], [-8.565, 0.187, 12.633], [-3.981, 0.264, 12.686], [-2.236, 4.915, 12.854], [-7.578, 2.312, 13.009], [-4.515, 4.141, 13.653], [-7.952, 5.96, 13.63], [-9.956, 1.661, 13.803], [-1.217, 2.811, 13.85], [-5.496, 1.913, 13.98], [-12.447, 4.924, 14.139], [-9.087, 3.736, 14.09], [-2.145, 0.227, 14.172], [-12.103, 0.82, 14.912], [-6.779, 3.888, 14.814], [-10.3, 5.564, 14.88], [-3.385, 2.283, 15.002], [-7.806, 1.666, 15.428], [-11.205, 3.223, 15.402], [-2.443, 4.604, 15.442], [-4.345, 0.04, 15.306], [-8.084, 5.849, 16.063], [-10.006, 1.26, 16.158], [-1.226, 2.678, 16.209], [-4.692, 4.236, 16.11], [-8.966, 3.691, 16.502], [-12.358, 5.196, 16.537], [-2.119, 0.514, 16.515], [-5.562, 2.08, 16.458], [-6.649, 4.519, 17.367], [-10.026, 6.044, 17.401], [-11.934, 1.364, 17.458], [-3.212, 2.974, 17.436], [-7.49, 2.346, 17.773], [-10.888, 3.89, 17.832], [-2.167, 5.342, 17.806], [-4.079, 0.798, 17.745], [-6.281, 0.404, 18.496], [-9.698, 1.937, 18.518], [-0.93, 3.438, 18.522], [-4.406, 5.006, 18.491], [-8.759, 4.232, 19.075], [-12.157, 5.754, 19.101], [-1.901, 1.152, 19.061], [-5.333, 2.699, 19.026], [-6.543, 4.622, 19.77], [-9.948, 6.172, 19.796], [-11.843, 1.563, 19.826], [-3.11, 3.071, 19.797], [-7.581, 2.217, 20.173], [-10.983, 3.734, 20.222], [-2.243, 5.231, 20.18], [-4.166, 0.66, 20.149], [-8.009, 5.929, 21.056], [-9.896, 1.34, 21.089], [-1.154, 2.881, 21.086], [-4.594, 4.389, 21.032], [-9.041, 3.512, 21.493], [-12.451, 5.046, 21.494], [-2.203, 0.431, 21.403], [-5.633, 1.978, 21.421], [-6.824, 3.912, 22.174], [-10.241, 5.451, 22.206], [-12.145, 0.845, 22.196], [-3.412, 2.364, 22.134], [-7.792, 1.628, 22.745], [-11.166, 3.138, 22.792], [-2.448, 4.65, 22.708], [-4.388, 0.085, 22.69], [-8.101, 5.83, 23.463], [-9.972, 1.199, 23.493], [-1.223, 2.728, 23.475], [-4.697, 4.297, 23.42], [-8.956, 3.671, 23.913], [-12.317, 5.172, 23.911], [-2.117, 0.575, 23.757], [-5.552, 2.132, 23.802], [-6.665, 4.515, 24.754], [-10.008, 6.02, 24.805], [-11.891, 1.407, 24.796], [-3.22, 2.952, 24.647], [-7.522, 2.28, 25.114], [-10.896, 3.83, 25.211], [-2.171, 5.354, 25.01], [-4.094, 0.763, 25.026]]}}], "notes_on_the_results": {"notes": ["the search could add or remove atoms at the chemical potentials given, as if from a reservoir, and the interface energy includes what that gained; had the two crystals been their only source, with pure elements left over, the same cells would give 1.88 J/m², or less if those elements reacted in turn", "the valence edge is the highest level on the k-mesh, without spin–orbit coupling, so the gap and the hole barrier may be a little over this method's converged values"]}, "run_times": ["structure search with the learned potential PET-MAD, 2 runs (138 to 273 atoms): 819 to 1,353 s each on 16 vCPUs (AMD EPYC).", "r²SCAN relaxation, 2 runs (138 to 273 atoms): 208 to 665 s each on 16 vCPUs (Intel Xeon).", "r²SCAN single point (138 atoms): 729 s on 16 vCPUs (Intel Xeon).", "r²SCAN single point (273 atoms): 508 s on 60 vCPUs (Intel Xeon)."]}